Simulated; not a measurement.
{"formula": "Zr4NS", "space_group": "I4_1md", "property": "band gap", "method": {"name": "HSE06, without phonons or spin–orbit coupling", "program": "dft", "known_error": "In our tests HSE06 closed several narrow gaps, of up to 0.3 eV, and an optical one of 0.75 eV. A zero can also be false where the real crystal has a lower symmetry."}, "notes": ["The calculation keeps the crystal's symmetry, so it could miss a gap that needs orbitals or charges to order, or atoms to pair."], "values": {"band_gap_eV": 0.0}, "structure": {"cell": {"a": 7.975, "c": 7.014}, "sites": [["Zr", "8b", 0, 0.1947, 0], ["Zr", "8b", 0, 0.2112, 0.4559], ["N", "4a", 0, 0, 0.2371], ["S", "4a", 0, 0, 0.7162]], "relaxed_in": "r²SCAN", "starting_structure": "a calculated one from the Alexandria database"}, "ground_state": {"method": "r²SCAN", "program": "dft", "energy_above_hull_meV_per_atom": 91, "band_gap_eV": 0.0, "magnetic_order": "none"}, "run_times": {"this_property": ["HSE06 single point with band energies (12 atoms, 4×4×4 k-mesh, bands at 5 k-points): 31 s on 16 vCPUs (AMD EPYC)."]}}